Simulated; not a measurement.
{"formula": "TiP2O6F2", "space_group": "P-3", "property": "band gap under pressure", "method": {"name": "r²SCAN+rVV10, from cells of slightly less and more volume with the shape and atoms relaxed, at 0 K", "program": "dft", "known_error": "In our tests of r²SCAN on nine mostly stiff crystals without moments, the gap's dE/d ln V was on average 1.0 eV from the measured one and its dE/dP 7 meV per GPa, though a soft crystal's error per GPa can be many times that."}, "notes": ["Its molecules, chains or layers are only weakly bound to one another, so the modulus, and any slope per GPa, is rough.", "The remaining notes are on the crystal's structure and ground state.", "In a wide-gap oxide of Ti, V, Nb, Ta, Mo or W, the gap in r²SCAN+rVV10 is typically 0 to 15% below the measured edge of absorption, by our tests."], "caution": "The crystal's structure or ground state is in some doubt; see the notes after the results.", "values": {"gap_slope_with_pressure_meV_per_GPa": 56.6, "gap_slope_with_log_volume_eV": -1.61, "least_direct_gap_slope_with_log_volume_eV": -1.19, "hydrostatic_bulk_modulus_GPa": 28.5}, "structure": {"cell": {"a": 5.057, "c": 6.332}, "sites": [["Ti", "1a", 0, 0, 0], ["P", "2d", "1/3", "2/3", 0.2405], ["O", "6g", 0.0914, 0.3479, 0.1763], ["F", "2d", "1/3", "2/3", 0.4841]], "relaxed_in": "r²SCAN+rVV10", "starting_structure": "a calculated one from the Open Quantum Materials Database"}, "ground_state": {"method": "r²SCAN+rVV10", "program": "dft", "energy_above_hull_meV_per_atom": 0, "band_gap_eV": 3.65, "magnetic_order": "none"}, "notes_on_the_results": {"notes": ["With 2% less and more volume (steps of 0.02 in ln V), and the shape and atoms relaxed, the pressure changes by +0.65 and −0.49 GPa, which is a bulk modulus of 28.5 GPa. Each 1% of volume changes a by 0.14% and c by 0.73%.", "The r²SCAN+rVV10 gap changes by +33 meV when squeezed and by −32 meV when stretched, so dE/d ln V is −1.61 eV and dE/dP is 56.6 meV per GPa.", "The least direct gap changes by +25 meV when squeezed and by −22 meV when stretched, so its dE/d ln V is −1.19 eV and its dE/dP is 41.7 meV per GPa.", "The remaining notes are on the crystal's structure and ground state.", "The crystal's relaxation moved far from the starting structure."]}, "run_times": {"this_property": ["r²SCAN+rVV10 relaxation in a fixed cell, 7 runs (11 atoms, 288 k-points): from 6 s (1 step) to 14 s (5 steps) on 16 vCPUs (AMD EPYC), summing to 62 s.", "r²SCAN+rVV10 single point with band energies, 3 runs (11 atoms, 81 k-points, bands at 50 k-points): 12 to 13 s each on 4 vCPUs (AMD EPYC), summing to 37 s.", "Together these used 19 vCPU-minutes."]}}